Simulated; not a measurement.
{"formula": "GaAsO4", "space_group": "P3_121", "property": "relaxed structure and ground state", "method": {"name": "revPBE+D3", "program": "dft", "in_general": "The crystal is relaxed with density functional theory in a plane-wave PAW code, using revPBE+D3, with spin. That is revPBE, a GGA functional, with the D3(BJ) correction for dispersion forces. DFT starts from a learned potential's guess (PET-MAD or PET-OMat) where that lies near the starting structure, and from the starting structure too where the guess goes far. A few collinear magnetic orders are tried wherever a moment survives, and the relaxation keeps the starting symmetry unless such an order lowers it. All this is at 0 K, for perfectly ordered crystals, without zero-point energy, spin–orbit coupling or a Hubbard U."}, "values": {"volume_Å3_per_atom": 13.77, "density_g_per_cm3": 4.19, "formation_energy_eV_per_atom": -1.395, "band_gap_eV": 3.31, "least_direct_gap_eV": 3.36, "magnetic_order": "none"}, "structure": {"cell": {"a": 4.979, "c": 11.545}, "sites": [["Ga", "3a", 0.4482, 0, "1/3"], ["As", "3b", 0.4456, 0, "5/6"], ["O", "6c", 0.0678, 0.6769, 0.2853], ["O", "6c", 0.0888, 0.6989, 0.7972]], "relaxed_in": "revPBE+D3", "starting_structure": "a measured one from the Crystallography Open Database", "before_relaxation": {"space_group": "P3_121", "cell": {"a": 4.993, "c": 11.366}, "sites": [["Ga", "3a", 0.4504, 0, "1/3"], ["As", "3b", 0.4499, 0, "5/6"], ["O", "6c", 0.091, 0.6915, 0.2859], ["O", "6c", 0.0955, 0.6965, 0.7912]]}}, "measured": ["Measured at 293 K: a = 4.993 Å and c = 11.366 Å (Revue de Chimie Minerale 20, 338, 1983; COD 1518033). The relaxed volume is 1.0% larger. In the measured cell, the relaxed fractional coordinates put every atom within 0.11 Å of its measured place."], "notes_on_the_results": {"notes": ["Relaxed GaAsO₄: space group P3_121, 18 atoms in the primitive cell, 13.77 Å³ per atom, 4.19 g/cm³", "Neighbours: Ga has 4 O (2 at 1.85 and 2 at 1.86 Å) [GaO₄ tetrahedron, angles 104 to 114°]. As has 4 O at 1.71 Å [AsO₄ tetrahedron, angles 106 to 114°]. O1 has 1 As at 1.71 Å and 1 Ga at 1.85 Å (As–O–Ga 127°). O2 has 1 As at 1.71 Å and 1 Ga at 1.86 Å (As–O–Ga 125°).", "Formation energy: −1.395 eV per atom, from α-Ga (space group Cmce), grey As (space group R-3m) and O₂ molecules.", "Magnetism: no moments survive from a start with parallel spins.", "Band gap (revPBE+D3): 3.31 eV, indirect, from a point near k = (0.29, 0.22, 0) to Γ. The least direct gap is 3.36 eV, at Γ. Here k is in the reciprocal axes of the conventional cell."]}, "run_times": {"this_calculation": ["revPBE+D3 single point, 2 runs (18 atoms): 11 s (50 k-points, spin-polarised) and 13 s (243 k-points) on 4 vCPUs (AMD EPYC).", "revPBE+D3 relaxation (18 atoms, 50 k-points, 7 steps): 20 s on 4 vCPUs (Intel Xeon).", "revPBE+D3 single point with band energies, 2 runs (18 atoms, 50 k-points): 11 s (bands at 22 k-points) and 17 s (bands at 52 k-points) on 4 vCPUs.", "s-dftd3, D3 dispersion energies at several volumes (18 atoms): 2 s on 4 vCPUs (Intel Xeon).", "Together these used 4.9 vCPU-minutes."]}}